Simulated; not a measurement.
{"formula": "AgNi2F6", "space_group": "P4_2/mnm", "property": "refractive index and optical absorption", "method": {"name": "r²SCAN+U by independent particles, moved to HSE06's gap, without excitons, local fields, phonons or spin–orbit coupling", "program": "dft", "known_error": "We have no test on magnets, and in our tests on 54 other crystals with direct gaps over 1.2 eV, it missed the refractive index measured below the gap by 3% on average."}, "notes": ["HSE06 can hold up moments and open a false gap in a compound that is really a metal, as many with one d electron or a mixed valence are.", "The onsets share the error of HSE06's gap. In our tests on 44 magnetic insulators of 3d metals, HSE06 missed the measured gap, mostly an edge of absorption, by 0.7 eV on average, and was usually too wide.", "The remaining notes are on the crystal's structure and ground state.", "r²SCAN+U can choose the wrong magnetic order, or give one to a crystal that really has none."], "caution": "Some of these results are doubtful; see the notes after them.", "structure": {"cell": {"a": 4.727, "c": 9.803}, "sites": [["Ag", "2a", 0, 0, 0], ["Ni", "4e", 0, 0, 0.3311], ["F", "4f", 0.3137, 0.3137, 0], ["F", "8j", 0.2942, 0.2942, 0.3168]], "relaxed_in": "r²SCAN+U (U = 2.4 eV on Ni)", "starting_structure": "a calculated one from the Alexandria database"}, "values": {"refractive_index_at_long_wavelengths": 1.72, "electronic_permittivity": 2.96, "refractive_index_at_589_nm": 1.81, "refractive_index_at_589_nm_by_polarisation": {"across c": 1.8, "along c": 1.84}, "birefringence_at_long_wavelengths": 0.005, "birefringence_at_589_nm": 0.038, "abbe_number": null, "onset_of_direct_absorption_at_1_per_μm_eV": 2.84, "onset_above_band_gap_eV": 0.83, "onset_of_direct_absorption_at_10_per_μm_eV": 3.21, "direct_absorption_at_589_nm_per_μm": 0.019, "efficiency_of_an_ideal_solar_cell_0.5_μm_thick_by_direct_absorption_percent": 7.6}, "ground_state": {"method": "r²SCAN+U", "program": "dft", "energy_above_hull_meV_per_atom": 43, "magnetic_order": "antiferromagnetic"}, "notes_on_the_results": {"notes": ["Every transition is moved up by 1.56 eV, which makes the least direct gap 2.04 eV, as in HSE06. The band gap in HSE06 is 2.00 eV, and without phonons nothing is absorbed between the two.", "The transition across r²SCAN+U's least direct gap, at M, is forbidden or nearly so: its Kane energy 2|p|²/m is under 0.01 eV. No transition at that point up to 3.0 eV higher has a mean Kane energy of 1 eV.", "Direct absorption that is under 1 per μm, but can still matter in a thick piece, begins at the least direct gap of 2.04 eV.", "Some polarisation reaches 1 per μm at 2.65 eV, and at 2.92 eV all of them do, a spread of 0.27 eV. By axis, it is first reached at 2.92 eV across c and 2.65 eV along c. In between, the strongest absorption falls back to 1.0 per μm, at 2.77 eV.", "Up to 9 eV, the mean ε₂, smoothed, has peaks of 2.5 at 3.4 eV, 1.2 at 5.7 eV, 0.93 at 7.5 eV and 1.1 at 8.3 eV.", "Light of 589 nm lies above the direct gap, so the index there is the real part of a complex one, which we haven't tested and which can change fast with the wavelength. The mean index rises by 0.1016 from 656 to 486 nm, for an Abbe number of 8.0, which doesn't count, since the crystal absorbs at or near those wavelengths.", "Sunlight (AM1.5G) offers 14.5 mA/cm² above the band gap of 2.00 eV, of which a film 500 nm thick on a mirror, with no reflection at its front, absorbs 4.9. With only the radiative loss of a perfect absorber with that gap, a film's efficiency would be 7.6%. That is as uncertain as the absorption near the edge.", "The shift exceeds the gap that it corrects, so the strength of the absorption near the edge is uncertain. Where that absorption is strong, the index is uncertain too, even at long wavelengths. In a magnet one shift for all transitions is crude, and those within an ion's own shell, which colour many such crystals, are missing.", "The remaining notes are on the crystal's structure and ground state.", "The crystal has moments on Ag, which has no U, and in our tests on such compounds the gap in r²SCAN+U was typically a third of HSE06's."]}, "run_times": {"this_property": ["HSE06 single point with band energies (18 atoms, 75 k-points, bands at 5 k-points, spin-polarised): 84 s on 16 vCPUs (AMD EPYC).", "r²SCAN+U single point with independent-particle optics, 2 runs (18 atoms, 192 k-points, spin-polarised): 28 s (1 k-point for the optics, 41 empty bands) and 16 min (70 empty bands) on 16 vCPUs (AMD EPYC).", "Together these used 4.7 vCPU-hours."]}}